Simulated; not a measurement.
{"formula": "BiAlS3", "space_group": "P2_1/c", "property": "Seebeck coefficient against doping and temperature", "of": {"carriers": "electrons"}, "method": {"name": "Boltzmann equation at a constant relaxation time, on r²SCAN's bands with spin–orbit coupling and without rVV10", "program": "The DFT code and BoltzTraP2 26.3.1", "known_error": "In our only tests with gaps over 1 eV in r²SCAN, on three oxides and TiCoSb, whose gaps reach 2.2 eV, it fell short of all 14 measured coefficients, typically by a third. Our checks add no k-points between the lines that a note describes, so a value can occasionally be off by several times what they show, above all where many bands cross near an edge, as in a supercell."}, "notes": ["Each mass is that of one parabolic band with as many electrons and the same conductivity or Seebeck coefficient.", "The values without an axis are for grains of all orientations side by side. In so low a symmetry the axes are the conductivity's principal ones, which are found anew at each doping and temperature.", "While one sign of carrier conducts, the coefficient depends on how the relaxation time changes with energy, and not on its length. The second set of values has scattering in proportion to the density of states, which in doped crystals missed measurements by more, nearly always falling short, and sometimes had the wrong sign.", "The highest power factor is sought among the dopings of 10¹⁷ to 10²¹ per cm³ that give the coefficient the carriers' own sign, and leave the Fermi level within 0.5 eV of the gap.", "Doping only moves the Fermi level in the static crystal's bands, which is crude at 10²¹ per cm³. Phonon drag and polarons are left out, and whether the crystal can be so doped or so heated isn't calculated.", "The remaining notes are on the crystal's structure and ground state.", "Without spin–orbit coupling, the gap in r²SCAN+rVV10 of a compound of Pb, Bi or Po can be far wider than the real one, as it is in PbTe and Bi₂Te₃.", "With spin–orbit coupling a gap in r²SCAN+rVV10 is usually too narrow, so it needn't be nearer the real one than the gap without."], "values": {"net_doping_per_cm3": [1e+18, 1e+19, 1e+20, 1e+21], "seebeck_coefficient_microvolt_per_K": {"300 K": [-662, -464, -268, -85], "600 K": [-722, -523, -325, -127], "900 K": [-750, -552, -353, -153]}, "seebeck_coefficient_with_scattering_by_density_of_states_microvolt_per_K": {"300 K": [-627, -429, -235, -63], "600 K": [-707, -509, -312, -128], "900 K": [-747, -549, -351, -158]}, "seebeck_coefficient_by_axis_microvolt_per_K": {"best conducting": {"300 K": [-660, -462, -266, -83], "600 K": [-718, -520, -321, -122], "900 K": [-744, -546, -347, -146]}, "second": {"300 K": [-655, -456, -260, -77], "600 K": [-719, -521, -324, -140], "900 K": [-760, -562, -364, -170]}, "third": {"300 K": [-679, -480, -284, -98], "600 K": [-731, -532, -333, -118], "900 K": [-745, -547, -347, -140]}}, "conductivity_over_relaxation_time_1e18_per_ohm_m_s": {"300 K": [0.011, 0.11, 1.1, 9.1], "600 K": [0.0086, 0.086, 0.85, 7.2], "900 K": [0.0069, 0.069, 0.68, 6.0]}, "conductivity_over_relaxation_time_by_axis_1e18_per_ohm_m_s": {"best conducting": {"300 K": [0.015, 0.15, 1.5, 12], "600 K": [0.011, 0.11, 1.1, 9.3], "900 K": [0.0089, 0.089, 0.88, 7.6]}, "second": {"300 K": [0.012, 0.12, 1.1, 8.8], "600 K": [0.0085, 0.085, 0.84, 7.2], "900 K": [0.007, 0.07, 0.69, 6.3]}, "third": {"300 K": [0.0069, 0.069, 0.69, 6.5], "600 K": [0.006, 0.06, 0.59, 5.1], "900 K": [0.0049, 0.049, 0.48, 4.1]}}, "undoped_seebeck_coefficient_microvolt_per_K": {"900 K": 321}, "undoped_seebeck_coefficient_with_scattering_by_density_of_states_microvolt_per_K": {"900 K": 433}, "undoped_seebeck_coefficient_by_axis_microvolt_per_K": {"best conducting": {"900 K": 530}, "second": {"900 K": 95}, "third": {"900 K": null}}, "undoped_conductivity_over_relaxation_time_1e18_per_ohm_m_s": {"900 K": 7.2e-05}, "undoped_conductivity_over_relaxation_time_by_axis_1e18_per_ohm_m_s": {"best conducting": {"900 K": 9.3e-05}, "second": {"900 K": 7.4e-05}, "third": {"900 K": 4.8e-05}}, "undoped_carriers_of_each_sign_per_cm3": {"900 K": 3900000000000000.0}, "fermi_level_above_the_conduction_band_bottom_eV": {"300 K": [-0.14, -0.08, -0.02, 0.07], "600 K": [-0.34, -0.22, -0.09, 0.05], "900 K": [-0.54, -0.37, -0.19, 0.02]}, "conductivity_mass_in_electron_masses": {"300 K": [2.5, 2.5, 2.6, 3.1], "600 K": [3.3, 3.3, 3.3, 3.9], "900 K": [4.1, 4.1, 4.1, 4.7]}, "seebeck_mass_in_electron_masses": {"300 K": [3.7, 3.7, 3.6, 3.0], "600 K": [2.9, 2.9, 2.9, 2.4], "900 K": [2.4, 2.4, 2.4, 2.1]}, "highest_power_factor_over_relaxation_time_1e10_W_per_m_K2_s": {"300 K": 10, "600 K": 14, "900 K": 15}, "doping_at_that_power_factor_per_cm3": {"300 K": 3e+20, "600 K": 5e+20, "900 K": 6e+20}, "seebeck_coefficient_at_that_power_factor_microvolt_per_K": {"300 K": -173, "600 K": -190, "900 K": -193}, "gap_of_these_bands_eV": 1.9}, "structure": {"cell": {"a": 8.259, "b": 6.113, "c": 10.241, "beta": 113.94}, "sites": [["Bi", "4e", 0.2001, 0.2395, 0.2179], ["Al", "4e", 0.4157, 0.736, 0.9403], ["S", "4e", 0.1366, 0.6571, 0.7703], ["S", "4e", 0.3059, 0.0842, 0.9775], ["S", "4e", 0.4667, 0.5604, 0.1517]], "relaxed_in": "r²SCAN+rVV10", "starting_structure": "a calculated one from the Alexandria database"}, "ground_state": {"method": "r²SCAN+rVV10", "program": "dft", "energy_above_hull_meV_per_atom": 51, "magnetic_order": "none"}, "notes_on_the_results": {"notes": ["The bands have a gap of 1.90 eV, against a gap of 2.39 eV without spin–orbit coupling.", "Within 0.3 eV of their bottom, the conduction bands have minima at a point near k = (0.5, 0.43, 0) (one valley) and at Γ (one valley, 0.29 eV higher). Here k is in the reciprocal axes of the conventional cell. Valleys with a barrier of under 15 meV between them count as one. Where two bands cross, the interpolation can make the crossing look like a valley.", "The sums count the calculated bands' states within 1.2 eV of the band edges, with BoltzTraP2's limit on the Fermi function's argument (fd._FD_XMAX) set to 60. For the second set, our script finds the mean squared velocity at each energy in bins of 0.005 meV, on up to eight randomly shifted k-meshes.", "BoltzTraP2 interpolated the bands from 1,018 k-points that symmetry leaves distinct, and misses further points near the edges by about 1 meV. The crystal's lattice planes lie up to 9.4 Å apart, so each k-point near a band edge was put on a line of 16 across the zone, at right angles to those planes. As a check, the sums were repeated with lines of half as many, and with a Fourier series that is smoother from one line to the next, each time with other random shifts. That changes the given tables of Seebeck coefficients and conductivities by 5% or less, with a coefficient's size taken as at least 86 μV/K and at most 500. Any that it changes by over 5%, or doesn't give, is null, as is an axis's coefficient wherever its conductivity is. So is any mass or power factor that rests on one, or itself changes by over 10%, or whose best doping isn't settled.", "The undoped values hang on the gap, and the coefficient above all on the assumption that electrons and holes have the same relaxation time. At 900 K they hold only for a perfect crystal, since a real one's defects can outnumber so few carriers. At 300 and 600 K so few carriers cross the gap that they aren't given."]}, "run_times": {"this_property": ["r²SCAN single point (20 atoms, 24 k-points): 15 s on 4 vCPUs (AMD EPYC).", "r²SCAN single point (20 atoms, 72 k-points): 9 s on 16 vCPUs (AMD EPYC).", "r²SCAN single point with band energies, 4 runs (20 atoms, 24 k-points): from 9 s (bands at 34 k-points) to 15 s (bands at 62 k-points) on 16 vCPUs (AMD EPYC), summing to 47 s.", "r²SCAN+SOC single point with band energies, 4 runs (20 atoms, 24 k-points): from 13 s (bands at 5 k-points) to 2.6 min (bands at 172 k-points) on 16 vCPUs (Intel Xeon), summing to 4.7 min.", "r²SCAN+SOC single point with band energies, 4 runs (20 atoms, 24 k-points): from 4.2 min to 5.4 min (both of those: bands at 196 k-points) on 16 vCPUs (Intel Xeon), summing to 19 min.", "BoltzTraP2, band interpolation and Boltzmann transport, 3 runs (20 atoms, 17 bands): from 33 s to 46 s (both of those: 1,018 irreducible k-points) on 4 vCPUs (AMD EPYC), summing to 2.0 min.", "BoltzTraP2, band interpolation and search for valleys (20 atoms, 17 bands, 241 irreducible k-points): 6 s on 4 vCPUs (AMD EPYC).", "Together these used 6.8 vCPU-hours."]}}